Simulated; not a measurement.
{"title": "PH₃(g) → PH₂* + H*, at the two atoms of one dimer (bare Si and bare Si) on Si₀.₇₅Ge₀.₂₅(001)-2×1, strained to the lattice of Si (−1.0%)", "sort": "dissociative adsorption", "process": "epitaxy on Si₀.₇₅Ge₀.₂₅ from the vapour, or its doping, pretreatment or contamination", "equation": "PH₃(g) → PH₂* + H*", "surface": "Si₀.₇₅Ge₀.₂₅(001)-2×1, strained to the lattice of Si (−1.0%): rows of dimers, eight to a cell. It is clean. The site is the two atoms of one dimer (Si and Si), which are bare. In the equation, * marks a group on the surface.", "molecules": ["phosphine"], "series": [{"series": "dissociative adsorption, as the crystal changes (reaction: PH₃(g) → PH₂* + H*; face: (001)-2×1; cover of the other sites: none; strain: that of growth on Si; at the two atoms of one dimer (bare Si and bare Si))", "what_changes": "the crystal", "here": "Si₀.₇₅Ge₀.₂₅"}, {"series": "dissociative adsorption, as the reaction changes (crystal: Si₀.₇₅Ge₀.₂₅; face: (001)-2×1; cover of the other sites: none; strain: that of growth on Si; at the two atoms of one dimer (bare Si and bare Si))", "what_changes": "the reaction", "here": "PH₃(g) → PH₂* + H*"}, {"series": "dissociative adsorption, as the site's atoms change (reaction: PH₃(g) → PH₂* + H*; crystal: Si₀.₇₅Ge₀.₂₅; face: (001)-2×1; cover of the other sites: none; site: the two atoms of one dimer; strain: that of growth on Si)", "what_changes": "the site's atoms", "here": "at the two atoms of one dimer (bare Si and bare Si)"}, {"series": "dissociative adsorption, as the strain changes (reaction: PH₃(g) → PH₂* + H*; crystal: Si₀.₇₅Ge₀.₂₅; face: (001)-2×1; cover of the other sites: none; at the two atoms of one dimer (bare Si and bare Si))", "what_changes": "the strain", "here": "that of growth on Si"}], "method": {"slab": "The slab has 7 atomic layers, and was built, before its strain, at the weighted mean of the r²SCAN+rVV10 lattice constants of Si and Ge. Its atoms are in one fixed random arrangement, apart from the site's, and other arrangements would give other values. Its lowest two layers are held, as is the underside's ending of H. The top's reconstruction and cover were chosen, and weren't tested against others. For this record DFT relaxed all but the 64 held atoms of the slab's 144 (Ge₂₇Si₈₅H₃₂), in a periodic cell of 15.37 by 15.37 Å at 90° (2.36 nm²) that is 25 Å high.", "dft": "Plane-wave PAW DFT in our DFT code, with a cutoff of 510 eV (around which the plane waves fade out), the single k-point (0.25, 0.25), Gaussian smearing of 0.02 eV and a dipole correction. Each gas is one molecule in a box, at the same cutoff. Structures were converged on r²SCAN+rVV10's own forces, to 0.03 eV/Å unless a doubt says otherwise, by our optimiser, in which a learned potential only chooses the next point. Each energy is then a single point with a search for lower electronic states, magnetic ones included. The values in HSE06-D3(BJ), rev-vdW-DF2 and RPBE are such single points on r²SCAN+rVV10's structures, and not those methods' own minima or saddles. RPBE has no dispersion term, so can put a state that dispersion binds, as it does a large adsorbed molecule, far too high.", "search": "Paths were searched with the potential PET-MAD (PET-MAD-S 1.6, learned from r²SCAN without spin), with D3(BJ) added. From 2 choices of reacting atoms it relaxed 211 poses with the bonds half made, tried to climb from 21 of them to saddles, and drove the bonds from 20 other starts, and found 36 paths, repeats included. Some of those tries were on this slab with its other bare atoms of group IV capped by H, since the potential can let them catch the fragments. A saddle from there was only a first guess on the bare slab. 3 of the lowest paths were then tried in DFT. The record gives one that runs downhill from the gas if there is one, and otherwise the lowest, preferring those without side reactions. Each saddle has a negative curvature in DFT, and was followed down on both sides. A lower path, or another reaction altogether, may exist. Any barrier between the gas and the path's start wasn't searched for in DFT.", "zero_point_terms": "They are harmonic, from the vibrations of 10 atoms at and around the reacting bonds, with all the others held. Each is for r²SCAN+rVV10's own states, and needn't suit a method whose value is between others. ", "warnings": "The optimiser's points go through the program's interface for dynamics, which can warn of a trajectory's energy whenever the search jumps to an unrelated structure. A real change of electronic state at a given structure shows against its single point, and is then listed as a doubt."}, "known_errors": ["This sort of step missed our check against measurements. Against 3 measured activation energies of hydrides' and HCl's sticking on Si(001) and Ge(001), with zero-point terms added and the lowest of our mechanisms for each, r²SCAN+rVV10 was off by 0.33 eV on average (98% of their mean size), and too low in each. On the same structures the error was 0.26 eV (77%) in HSE06-D3(BJ), 0.21 eV (62%) in rev-vdW-DF2, 0.19 eV (57%) in RPBE. An apparent activation energy of sticking is only a rough measure of the saddle's energy from the gas.", "In 94 random steps of this kind, a second search with two to four times the tries found a path more than 0.1 eV lower, or one with no barrier, in 6, where barriers averaged 1.0 eV. Six slower ones hadn't ended, and neither search can find a mechanism that wasn't among its routes.", "On our structures, mostly of non-metals, VASP's single points repeated 133 of r²SCAN+rVV10's barriers to 0.008 eV on average (1% of their mean size), and 159 reaction energies to 0.012 eV (1%). A finer k-mesh moved such values by under 0.01 eV on average (under 1%), and by 0.17 eV at most.", "Energies are electronic ones, extrapolated to no smearing, with no zero-point, thermal or entropy terms and no spin–orbit coupling. They hold for this slab and coverage, and the slab's size wasn't varied for this case."], "reacting_bonds": {"site_and_mechanism": "PH₂ goes to a surface Si atom and H to the other", "bonds_to_form": ["P145–Si11", "H146–Si12"], "bonds_to_break": ["P145–H146"]}, "outcome": "One saddle was found on the path.", "values": [{"quantity": "barrier", "definition": "The energy of the saddle less that of the adsorbed complex. The path itself starts 0.17 eV above the latter, and no barrier between those two was calculated.", "eV": {"r²SCAN+rVV10": 0.88, "HSE06-D3(BJ)": 0.97, "rev-vdW-DF2": 0.86, "RPBE": 0.81}, "agreement": "The slab's 3 methods with dispersion span 0.11 eV, or 12% of r²SCAN+rVV10's value.", "zero_point_term_to_add_eV": {"r²SCAN+rVV10": -0.09}}, {"quantity": "saddle's energy from the gas", "definition": "The energy of the saddle less that of the reactants apart. It's negative where the saddle lies below the gas's level.", "eV": {"r²SCAN+rVV10": -0.52, "HSE06-D3(BJ)": -0.56, "rev-vdW-DF2": -0.36, "RPBE": 0.05}, "agreement": "The slab's 3 methods with dispersion agree on the sign, and span 0.20 eV, or 38% of r²SCAN+rVV10's value. RPBE, without dispersion, has the opposite sign to r²SCAN+rVV10.", "zero_point_term_to_add_eV": {"r²SCAN+rVV10": 0.0}}, {"quantity": "reverse barrier", "definition": "The energy of the saddle less that of the path's end.", "eV": {"r²SCAN+rVV10": 1.8, "HSE06-D3(BJ)": 1.8, "rev-vdW-DF2": 1.7, "RPBE": 1.72}, "agreement": "The slab's 3 methods with dispersion span 0.10 eV, or 6% of r²SCAN+rVV10's value.", "zero_point_term_to_add_eV": {"r²SCAN+rVV10": -0.06}}, {"quantity": "adsorption energy", "definition": "The energy of the adsorbed complex less that of the reactants apart. It's negative where the gas binds, before it reacts. Only places near the reacting sites were searched.", "eV": {"r²SCAN+rVV10": -1.4, "HSE06-D3(BJ)": -1.53, "rev-vdW-DF2": -1.22, "RPBE": -0.76}, "agreement": "The slab's 3 methods with dispersion agree on the sign, and span 0.31 eV, or 22% of r²SCAN+rVV10's value. RPBE, without dispersion, has the same sign as r²SCAN+rVV10.", "zero_point_term_to_add_eV": {"r²SCAN+rVV10": 0.09}}, {"quantity": "reaction energy", "definition": "The energy of the path's end less that of the reactants apart. It's negative where the step releases energy. The product is the minimum in which this path ends, and may not be the lowest.", "eV": {"r²SCAN+rVV10": -2.32, "HSE06-D3(BJ)": -2.35, "rev-vdW-DF2": -2.06, "RPBE": -1.67}, "agreement": "The slab's 3 methods with dispersion agree on the sign, and span 0.29 eV, or 13% of r²SCAN+rVV10's value. RPBE, without dispersion, has the same sign as r²SCAN+rVV10.", "zero_point_term_to_add_eV": {"r²SCAN+rVV10": 0.06}}], "rate_constants": {"about": "log₁₀ of rates in s⁻¹ over one saddle at one site, by harmonic transition-state theory. Each takes its method's energies, and r²SCAN+rVV10's quantum vibrations of the atoms that the zero-point terms cover, with those under 50 cm⁻¹ raised to that. The spread is that of the methods with dispersion. It isn't the whole error, since tunnelling, other paths, anharmonic motion and the other atoms' entropy are left out. None is given where a barrier is too low for the theory, or from a molecule that the method binds by under 3kT. They haven't been checked against measurements, and aren't rates of growth or etching.", "tables": [{"of": "From the gas over the saddle. It's for a free site and an ideal gas at 1 Torr, and holds while adsorbed molecules mostly desorb again. None is given where they would mostly fill the site.", "rates": [{"celsius": 400, "log10_per_second": {"r²SCAN+rVV10": null, "HSE06-D3(BJ)": null, "rev-vdW-DF2": 4.6, "RPBE": 1.6}}, {"celsius": 600, "log10_per_second": {"r²SCAN+rVV10": null, "HSE06-D3(BJ)": null, "rev-vdW-DF2": 4.1, "RPBE": 1.8}}, {"celsius": 800, "log10_per_second": {"r²SCAN+rVV10": 4.6, "HSE06-D3(BJ)": null, "rev-vdW-DF2": 3.9, "RPBE": 1.9}}, {"celsius": 1000, "log10_per_second": {"r²SCAN+rVV10": 4.3, "HSE06-D3(BJ)": 4.5, "rev-vdW-DF2": 3.7, "RPBE": 2.1}, "spread_in_decades": 0.8}]}, {"of": "From the adsorbed complex over the saddle. The molecule can desorb instead, so this doesn't rank gases by how readily they react. ", "rates": [{"celsius": 400, "log10_per_second": {"r²SCAN+rVV10": 6.5, "HSE06-D3(BJ)": 5.9, "rev-vdW-DF2": 6.7, "RPBE": 7.1}, "spread_in_decades": 0.8}, {"celsius": 600, "log10_per_second": {"r²SCAN+rVV10": 7.9, "HSE06-D3(BJ)": 7.4, "rev-vdW-DF2": 8.1, "RPBE": 8.4}, "spread_in_decades": 0.7}, {"celsius": 800, "log10_per_second": {"r²SCAN+rVV10": 8.8, "HSE06-D3(BJ)": 8.4, "rev-vdW-DF2": 8.9, "RPBE": 9.2}, "spread_in_decades": 0.5}, {"celsius": 1000, "log10_per_second": {"r²SCAN+rVV10": 9.4, "HSE06-D3(BJ)": 9.1, "rev-vdW-DF2": 9.5, "RPBE": 9.7}, "spread_in_decades": 0.4}]}, {"of": "Backwards from the path's end over the saddle.", "rates": [{"celsius": 400, "log10_per_second": {"r²SCAN+rVV10": -0.3, "HSE06-D3(BJ)": -0.3, "rev-vdW-DF2": 0.4, "RPBE": 0.3}, "spread_in_decades": 0.7}, {"celsius": 600, "log10_per_second": {"r²SCAN+rVV10": 2.7, "HSE06-D3(BJ)": 2.7, "rev-vdW-DF2": 3.3, "RPBE": 3.2}, "spread_in_decades": 0.6}, {"celsius": 800, "log10_per_second": {"r²SCAN+rVV10": 4.6, "HSE06-D3(BJ)": 4.6, "rev-vdW-DF2": 5.1, "RPBE": 5.0}, "spread_in_decades": 0.5}, {"celsius": 1000, "log10_per_second": {"r²SCAN+rVV10": 5.9, "HSE06-D3(BJ)": 5.9, "rev-vdW-DF2": 6.3, "RPBE": 6.3}, "spread_in_decades": 0.4}]}]}, "notes": ["HSE06-D3(BJ)'s values are less sure, since the program warned of the surface before the step, the saddle, the path's end and the adsorbed complex (dispersion reference change)."], "states": {"about": "All of these are r²SCAN+rVV10's, unless a key names another method. An atom's number is its place in the cell, and a bonded neighbour is any atom within about 1.3 times the sum of the covalent radii, which at a saddle can be a mere contact. Energies count from the surface before the step, with any arriving gas far away. An imaginary wavenumber is from DFT's curvature along a direction that the optimiser's model gave, so its size is a lower limit. Stiff vibrations are the harmonic ones above 1300 cm⁻¹, of the atoms around the reacting bonds alone. Bader's charges are left out where their basins were doubtful, and on a slab with covalent bonds between like atoms, where their signs can mislead. Löwdin's are on another scale, and are too positive by the electrons that their orbitals miss, as their mean shows. A slab's gap and edges are those of the whole thin slab at its k-points, surface states and underside included, so they aren't the material's own. Those points omit Γ, so they can overstate even the slab's gap, and serve only to compare states. Where a molecule has no bound empty level, its LUMO is a state of its box. The dipole is the whole cell's, and is positive where its positive end is on top.", "in_order": [{"state": "the surface before the step", "is": "a minimum", "bonded_neighbours_Å": {"Si11": "Si27 2.32, Si12 2.33, Ge23 2.36", "Si12": "Si11 2.33, Si28 2.38, Si24 2.38"}, "loewdin_charges_e": {"Si11": 0.25, "Si12": -0.13, "mean of all atoms": 0.04}, "gap_eV": {"r²SCAN+rVV10": 0.7, "HSE06-D3(BJ)": 1.08}, "band_edges_from_the_vacuum_eV": {"r²SCAN+rVV10": {"highest_filled": -5.34, "lowest_empty": -4.65}, "HSE06-D3(BJ)": {"highest_filled": -5.5, "lowest_empty": -4.42}}, "dipole_e_Å": -0.27}, {"state": "the arriving gas", "is": "a molecule of PH₃", "lengths_Å": {"P145–H146": 1.42}, "stiff_vibrations_per_cm": [2395, 2403, 2405], "bonded_neighbours_Å": {"P145": "H146 1.42, H147 1.42, H148 1.42", "H146": "P145 1.42"}, "loewdin_charges_e": {"P145": 0.06, "H146": 0.04, "mean of all atoms": 0.05}, "homo_lumo_gap_eV": {"r²SCAN+rVV10": 6.77, "HSE06-D3(BJ)": 6.92}}, {"state": "the adsorbed complex", "is": "a minimum off the path, the lowest that was found with the gas whole, which may lie at another site", "energy_eV": -1.4, "lengths_Å": {"P145–H146": 1.41, "P145–Si8": 2.28, "P145–Si20": 3.62}, "stiff_vibrations_per_cm": [2304, 2453, 2468], "bonded_neighbours_Å": {"Si8": "P145 2.28, Si24 2.35, Si20 2.36, Ge7 2.51", "Si20": "Si35 2.33, Si8 2.36, Si36 2.37, Si4 2.39", "P145": "H147 1.41, H146 1.41, H148 1.42, Si8 2.28", "H146": "P145 1.41"}, "loewdin_charges_e": {"Si8": 0.1, "Si20": 0.03, "P145": 0.47, "H146": 0.08, "mean of all atoms": 0.04}, "gap_eV": {"r²SCAN+rVV10": 0.72, "HSE06-D3(BJ)": 1.11}, "dipole_e_Å": 0.22, "other_bonds_since_the_reactants": "Si8–P145 formed"}, {"state": "the path's start", "is": "a minimum", "energy_eV": -1.23, "lengths_Å": {"P145–Si11": 2.29, "H146–Si12": 4.07, "P145–H146": 1.41}}, {"state": "the saddle", "is": "a saddle", "energy_eV": -0.52, "lengths_Å": {"P145–Si11": 2.28, "H146–Si12": 2.04, "P145–H146": 1.58}, "angles_deg": {"H146–P145–Si11": 87, "P145–H146–Si12": 115}, "imaginary_wavenumber_per_cm": 917, "stiff_vibrations_per_cm": [1486, 2296, 2441], "bonded_neighbours_Å": {"Si11": "P145 2.28, Si27 2.33, Si12 2.41, Ge23 2.38", "Si12": "Si28 2.37, Si24 2.37, Si11 2.41", "P145": "H148 1.41, H147 1.43, H146 1.58, Si11 2.28", "H146": "P145 1.58"}, "loewdin_charges_e": {"Si11": 0.12, "Si12": -0.14, "P145": 0.28, "H146": 0.06, "mean of all atoms": 0.04}, "gap_eV": {"r²SCAN+rVV10": 0.74, "HSE06-D3(BJ)": 1.12}, "dipole_e_Å": 0.11}, {"state": "the path's end", "is": "a minimum", "energy_eV": -2.32, "lengths_Å": {"P145–Si11": 2.27, "H146–Si12": 1.49, "P145–H146": 3.82}, "stiff_vibrations_per_cm": [2165, 2347, 2358], "bonded_neighbours_Å": {"Si11": "P145 2.27, Si27 2.35, Si12 2.40, Ge23 2.40", "Si12": "H146 1.49, Si28 2.36, Si24 2.36, Si11 2.40", "P145": "H148 1.42, H147 1.42, Si11 2.27", "H146": "Si12 1.49"}, "loewdin_charges_e": {"Si11": 0.16, "Si12": 0.17, "P145": -0.01, "H146": -0.04, "mean of all atoms": 0.04}, "gap_eV": {"r²SCAN+rVV10": 0.73, "HSE06-D3(BJ)": 1.11}, "dipole_e_Å": -0.25}]}, "structures": {"about": "Positions in Å of the reacting groups and the atoms that hold them, with the vacuum along +z. The slab is periodic in its plane, so two bonded atoms may be printed a cell apart. The minima and saddles are r²SCAN+rVV10's.", "the path's start": "Si11 8.60 7.74 14.94; Si12 10.96 7.69 15.48; Ge23 7.81 5.69 13.98; Si24 11.42 5.88 13.98; Si27 7.87 9.72 13.92; Si28 11.42 9.48 13.96; P145 7.55 7.78 16.97; H146 7.77 6.67 17.80; H147 6.14 7.83 16.91; H148 7.85 8.86 17.82", "the saddle": "Si11 8.47 7.73 14.98; Si12 10.86 7.69 15.31; Ge23 7.80 5.67 13.99; Si24 11.43 5.83 13.95; Si27 7.85 9.73 13.95; Si28 11.45 9.53 13.94; P145 8.50 7.65 17.26; H146 10.04 7.33 17.14; H147 7.38 7.22 18.04; H148 8.62 8.99 17.68", "the path's end": "Si11 8.38 7.74 15.17; Si12 10.78 7.69 15.15; Ge23 7.82 5.73 14.00; Si24 11.42 5.78 13.92; Si27 7.86 9.68 13.95; Si28 11.43 9.57 13.90; P145 7.65 7.62 17.32; H146 11.39 7.70 16.51; H147 6.29 7.76 16.95; H148 7.82 9.01 17.57"}, "run_times": ["relaxations with the learned potential PET-MAD and D3(BJ) (144 atoms): 29 s on 8 vCPUs (Intel Xeon).", "r²SCAN+rVV10 relaxation in our DFT code, with the learned potential PET-MAD choosing the steps, 6 runs (144 to 148 atoms): 51 to 101 s each on 16 vCPUs (AMD EPYC).", "r²SCAN+rVV10 single point in our DFT code, with a search for lower electronic states, 9 runs (144 to 148 atoms): 150 to 256 s each on 16 vCPUs (AMD EPYC).", "search for the step's paths with the learned potential PET-MAD and D3(BJ), 2 runs (148 to 162 atoms): 3,460 to 4,756 s each on 16 vCPUs (AMD EPYC).", "r²SCAN+rVV10 relaxation of a molecule in our DFT code, with the learned potential PET-MAD choosing the steps, 2 runs (4 atoms): 12 to 22 s each on 8 vCPUs (AMD EPYC).", "r²SCAN+rVV10 single point of a molecule in our DFT code, with a search for lower electronic states (4 atoms): 16 s on 8 vCPUs (AMD EPYC).", "r²SCAN+rVV10 search for saddles and their ends in our DFT code, with the learned potential PET-MAD choosing the steps (148 atoms): 884 s on 16 vCPUs (AMD EPYC).", "rev-vdW-DF2 single point of a molecule in our DFT code, with a search for lower electronic states (4 atoms): 9 s on 8 vCPUs (AMD EPYC).", "RPBE single point of a molecule in our DFT code, with a search for lower electronic states (4 atoms): 6 s on 8 vCPUs (AMD EPYC).", "HSE06-D3(BJ) single point of a molecule in our DFT code, with a search for lower electronic states (4 atoms): 10 s on 8 vCPUs (AMD EPYC).", "rev-vdW-DF2 single point in our DFT code, with a search for lower electronic states (144 atoms): 76 s on 16 vCPUs (AMD EPYC).", "RPBE single point in our DFT code, with a search for lower electronic states (144 atoms): 64 s on 16 vCPUs (AMD EPYC).", "HSE06-D3(BJ) single point in our DFT code, with a search for lower electronic states (144 atoms): 23 s on one H200.", "rev-vdW-DF2 single points on 3 structures in our DFT code, with a search for lower electronic states (148 atoms): 306 s on 16 vCPUs (AMD EPYC).", "RPBE single points on 3 structures in our DFT code, with a search for lower electronic states (148 atoms): 251 s on 16 vCPUs (AMD EPYC).", "HSE06-D3(BJ) single points on 3 structures in our DFT code, with a search for lower electronic states (148 atoms): 66 s on one H200.", "r²SCAN+rVV10 force constants by finite differences in our DFT code, 4 runs (144 to 148 atoms): 412 to 951 s each on 16 vCPUs (AMD EPYC).", "r²SCAN+rVV10 force constants by finite differences in our DFT code (4 atoms): 36 s on 8 vCPUs (AMD EPYC)."]}